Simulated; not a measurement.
{"formula": "AuInGeSe3", "space_group": "Cmcm", "property": "Mössbauer parameters", "of": {"nucleus": "197Au"}, "method": {"name": "r²SCAN", "program": "dft", "known_error": "Those of linear gold(I) were 11 to 38% too small, and those of square-planar gold(III) up to 1.9 mm/s off, most of all where the measured one is near zero."}, "notes": ["Spin–orbit coupling is left out, which can move the gradients at and beside Au and In. In our tests it moved some heavy elements' by next to nothing, and Bi's in Bi₂Se₃ by over half."], "structure": {"cell": {"a": 3.937, "b": 13.901, "c": 10.596}, "sites": [["Au", "4c", 0, 0.3313, 0.25], ["In", "4a", 0, 0, 0], ["Ge", "4c", 0, 0.6867, 0.25], ["Se", "4c", 0, 0.0598, 0.25], ["Se", "8f", 0, 0.3641, 0.0218]], "relaxed_in": "r²SCAN", "starting_structure": "a calculated one from the Open Quantum Materials Database"}, "values": {"sites": {"Au": {"isomer_shift_mm_per_s": null, "quadrupole_splitting_mm_per_s": -3.94, "Vzz_1e21_V_per_m2": -37.0, "asymmetry": 0.14, "Vzz_axis": "along c (towards a neighbouring Se)"}}}, "ground_state": {"method": "r²SCAN", "program": "dft", "energy_above_hull_meV_per_atom": 101, "magnetic_order": "none"}, "notes_on_the_results": {"notes": ["The parameters are for atoms at rest. Velocities are for the γ ray of 77.3 keV. The splitting has the sign of eQVzz, for the ground level's tabulated quadrupole moment Q of +547 mb (Stone, IAEA, INDC(NDS)-0833, 2021).", "At Au the isomer shift comes out as +2.05 mm/s.", "By Löwdin's projections in the DFT code, Au's d orbitals hold 9.64 electrons, and dxy + dx²−y² − (dxz + dyz)/2 − dz² is +0.16, with z along the axis of Vzz. These counts move charge from anions to cations, so they compare only between sites with like neighbours, and to about 0.03 electron. A positive imbalance makes Vzz more positive, but uneven p orbitals, which aren't counted, often outweigh it.", "The isomer shift is against a source in Pt, from the density at the nucleus by a straight line that is fitted to the measured shifts of 12 sites. It misses those by nearly a fifth of their range, so the shift isn't given as a value.", "The remaining notes are on the crystal's structure and ground state.", "At its size, the gap in r²SCAN is typically 20 to 40% too narrow, by our tests, and can be under half the real one."]}, "run_times": {"this_property": ["r²SCAN single point with electric field gradients (12 atoms, 144 k-points): 41 s on 4 vCPUs (Intel Xeon).", "r²SCAN single point (12 atoms, 144 k-points): 25 s on 4 vCPUs (AMD EPYC).", "Together these used 4.4 vCPU-minutes."]}}